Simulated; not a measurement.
{"material": "amorphous ZrO₂", "defect": "Cr in place of Zr", "method": "These results are calculated by density functional theory, in the hybrid HSE06 unless a key names another functional. The film is modelled by 6 periodic cells, with no surface, which were chosen from 12 for a low energy and a wide gap. First the learned potential PET-MAD-S 1.6 quenched them from the melt at about 70 K/ps, with springs to keep hot anions from pairing. r²SCAN then aged each by keeping whichever of over 100 local disturbances lowered it, and r²SCAN+rVV10 relaxed it to zero stress. Plain r²SCAN then relaxed its atoms once more. Each site is a random Zr atom of a cell. The film only relaxes about the defect, and isn't melted or annealed with it, so an impurity that was there during growth may be bonded otherwise. Our plane-wave PAW DFT code relaxed each charge at fixed volume and spin, first in r²SCAN (500 eV) from distorted starts and from the neighbouring charges' structures, and then in HSE06 (450 eV) from the best of those, and at some sites also from the bond that two holes make in the cell with nothing added, at Γ. Spin–orbit coupling and zero-point motion are left out. Charged cells have Kumagai and Oba's correction, and vertical levels that of Gake et al., both in our own code, with the film's dielectric constants from perturbation theory in r²SCAN, at Γ in one to three of its cells. A carrier that is trapped away from the defect gets a point charge of its own, even in a neutral cell. Where such a neutral has one pair and no spin, the defect's point charge is shifted by the dipole of the ions' moves. With a distant carrier the correction is rough, and can be off by more than the error stated below.", "known_error": "In our tests, mostly on vacancies, H and main-group guests in oxides and nitrides, a site's thermodynamic level in HSE06 moved by 0.05 eV in VASP at the same structures (root mean square), by 0.2 in a cell four times as large, and by 0.2 with 60% more starts, which moved a mean of six sites by 0.1. Most hardly moved, and a few by 1 eV or more. Those starts moved HSE06's vertical levels by 0.4 eV, and formation energies in both HSE06 and r²SCAN by 0.2, apart from two sites in Si₃N₄. Where we compared them, HSE06's gaps of such cells lay from about 1.5 eV under measured ones (SiO₂ and AlN) to about 1 over (Nb₂O₅), so whether a level near an edge is in a real film's gap isn't settled.", "check_against_measurements": "In HSE06, eleven vertical levels in amorphous oxides were 0.9 eV from measured absorption, photoemission and detrapping energies (root mean square), which misses our bar of 0.6, though an absorption also has the attraction that these leave out. The error in a change was 1.2 eV, against 2.1 for predicting none. HSE06's thermodynamic levels in two silicate glasses failed against redox potentials in melts: under 80% of pairs were in order, and changes were worse than predicting none. A melt compensates each charge and these cells don't, and the errors follow the defect's charge, by about 1 eV for each unit.", "definitions": "A level is the Fermi level at which two relaxed charges are equal in energy, whatever barrier lies between them. A vertical level keeps the atoms of its first charge, and has no attraction between electron and hole. Each method's edges are its own highest filled and lowest empty levels of the same cell with nothing added. They can be tail states, and they and the film's own traps can lie on the miscoordinated atoms that a fast quench leaves. U is the level at which a charge gains an electron less that at which it loses one. It is given only at sites where every carrier is on or beside the defect, and the spin on the Cr changes in both steps with no bond between anions made or broken, so its mean needn't be the difference of the mean levels. A carrier counts as spread if under about half of it lies in a sphere of 15 atoms' volume. So small a cell can't hold a shallow, hydrogen-like state. A state with no unpaired electron is spin-restricted. Each method has its own state of each charge, which is the lowest that it found before any correction, except that one with a spread carrier has to be 0.7 eV lower to count, and one with a carrier trapped elsewhere 0.5 eV. Charges that weren't tried can be lower, as the film itself can trap further carriers. A bond is any contact within 0.45 Å of the covalent radii's sum that no third atom bridges at over 80°. But two cations, or two anions, that have two N or O neighbours in common count as bonded only if they share a filled orbital near the gap. Formation energies have the Fermi level at the method's own valence edge, and exchange atoms with bcc Cr and ω-Zr. They leave out what the glass itself gained, where undoing the defect shows a gain. If the Cr held all the change, its formal valence would be the charge plus 4. An atom's spin or share is that in its Voronoi cell. Where a state lists contacts between the film's cations, two that have an N or O neighbour in common appear only if they share a filled orbital near the gap. A real bond can be missing from that list.", "charges_tried": ["+2", "+1", "0", "−1", "−2"], "site": "3 of 6", "place_angstrom": [10.26, 4.59, 0.39], "bonds_of_the_Zr_that_was_there_in_r2scan": "O at 1.97, O at 2.02, O at 2.13, O at 2.13, O at 2.19, O at 2.48 Å", "the_host_cells_atoms_by_number_of_bonds_in_r2scan": {"O": {"2": 2, "3": 44, "4": 26}, "Zr": {"5": 1, "6": 14, "7": 17, "8": 4}}, "structure_before_relaxing_made_from_the_r2scan_host": {"lattice_angstrom": [[10.934, -0.122, 0.162], [-0.114, 11.28, 0.072], [0.161, 0.07, 10.862]], "positions_angstrom": {"O1": [3.13, 9.31, 3.2], "O2": [2.6, 5.38, 9.8], "O3": [5.47, 4.79, 5.38], "O4": [10.8, 6.61, 10.31], "O5": [4.55, 7.03, 3.26], "O6": [2.62, 10.76, 8.12], "O7": [4.6, 0.75, 9.43], "O8": [3.43, 4.46, 2.07], "O9": [6.38, 7.21, 7.99], "O10": [10.29, 1.44, 11.53], "O11": [7.09, 6.42, 3.68], "O12": [6.81, 1.28, 4.74], "O13": [9.45, -0.11, 6.65], "O14": [0.7, 9.49, 3.93], "O15": [7.52, 9.7, 7.96], "O16": [8.4, 7.69, 9.93], "O17": [2.09, 2.19, 8.44], "O18": [2.09, 0.56, 2.9], "O19": [9.95, 2.79, 7.47], "O20": [8.09, 10.7, 4.19], "O21": [4.83, 9.09, 8.9], "O22": [7.8, 10.85, 10.19], "O23": [1.36, 7.56, 6.01], "O24": [4.35, 2.72, 0.36], "O25": [3.5, 4.63, 7.32], "O26": [9.49, 7.07, 3.08], "O27": [10.01, 9.75, 10.71], "O28": [7.24, 2.45, 10.12], "O29": [2.85, 8.97, 0.73], "O30": [9.56, 6.37, 6.43], "O31": [8.59, 5.69, 1.14], "O32": [11.3, 3.45, 9.98], "O33": [6.01, 9.33, 2.89], "O34": [0.92, 5.54, 1.14], "O35": [10.4, 11.09, 2.65], "O36": [4.42, 11.37, 4.52], "O37": [10.81, 5.21, 4.39], "O38": [1.76, 3.09, 3.58], "O39": [4.76, 0.81, 1.92], "O40": [8.69, 3.93, 5.16], "O41": [4.44, 7.04, 6.27], "O42": [0.84, 10.7, 6.16], "O43": [-0.87, 3.77, 2.12], "O44": [10.79, 1.36, 4.8], "O45": [3.03, 5.32, 4.55], "O46": [4.48, 3.01, 3.83], "O47": [6.97, 3.86, 3.37], "O48": [7.43, 1.69, 7.17], "O49": [7.08, 4.29, 7.31], "O50": [3.61, 6.7, 0.73], "O51": [1.58, 7.08, 3.39], "O52": [0.49, 8.33, 1.2], "O53": [8.52, -2.15, 1.88], "O54": [2.6, 1.38, 5.91], "O55": [9.32, 8.7, 5.12], "O56": [7.27, 0.68, 1.59], "O57": [3.28, 9.25, 5.98], "O58": [-0.09, 0.63, 8.6], "O59": [2.0, -0.06, 10.96], "O60": [5.85, 5.12, 1.22], "O61": [8.75, 4.98, 9.45], "O62": [4.89, 2.57, 6.55], "O63": [2.16, 8.43, 9.18], "O64": [5.61, 5.13, 9.49], "O65": [1.75, 2.48, 11.95], "O66": [5.15, 10.12, 0.27], "O67": [11.18, 5.35, 8.0], "O68": [6.61, 9.12, 5.47], "O69": [5.36, 10.92, 7.0], "O70": [6.27, 7.72, 11.27], "O71": [10.48, 8.63, 8.12], "O72": [1.26, 3.57, 6.27], "Zr73": [6.75, 3.14, 5.47], "Zr74": [9.7, 6.71, 8.46], "Zr75": [10.09, 10.6, 4.74], "Zr76": [8.11, 3.04, 8.47], "Zr77": [9.52, 7.8, 0.93], "Zr78": [0.22, 1.96, 2.57], "Zr79": [1.01, 1.56, 10.16], "Zr80": [1.61, 5.07, 3.0], "Zr81": [6.15, 0.06, 3.25], "Zr82": [8.96, -0.27, 1.03], "Zr83": [0.53, 1.47, 6.7], "Zr84": [1.49, 9.95, 1.99], "Zr85": [1.77, 4.26, 8.33], "Zr86": [3.31, 3.48, 5.48], "Zr87": [4.24, 4.82, 10.97], "Zr88": [5.41, 5.53, 7.36], "Zr89": [6.99, 5.89, -0.26], "Zr90": [7.69, 8.39, 3.82], "Zr91": [8.64, 5.02, 3.35], "Zr92": [4.13, 0.97, 7.46], "Zr93": [3.44, 10.21, 9.93], "Zr94": [5.26, 5.06, 3.3], "Zr95": [5.36, 8.72, 6.94], "Zr96": [4.59, 8.38, 1.72], "Zr97": [3.38, 2.28, 2.22], "Zr98": [1.96, 7.23, 10.82], "Zr99": [10.34, 4.45, 6.24], "Zr100": [7.32, 11.15, 6.26], "Zr101": [2.62, 10.86, 4.73], "Zr102": [10.79, 7.36, 4.73], "Zr103": [9.37, 10.25, 8.75], "Zr104": [3.12, 7.51, 4.69], "Zr105": [1.57, 9.12, 7.35], "Zr106": [6.62, 9.15, 9.83], "Zr107": [5.93, 1.19, 10.98], "Cr108": [10.26, 4.59, 0.39]}}, "gap_in_hse06_ev": 5.15, "gap_in_r2scan_ev": 3.99, "levels": [{"charges": "+2/+1", "above_valence_edge_in_hse06_ev": 1.43, "below_conduction_edge_in_hse06_ev": 3.71, "above_valence_edge_in_r2scan_ev": -0.1, "notes_on_hse06": ["Here a carrier lies mainly on the film's atoms beyond the defect's first neighbours at charge +2, in a trap that the film has anyway or that the defect made."]}, {"charges": "+1/0", "above_valence_edge_in_hse06_ev": 1.32, "below_conduction_edge_in_hse06_ev": 3.83, "above_valence_edge_in_r2scan_ev": 0.91}, {"charges": "0/−1", "above_valence_edge_in_hse06_ev": 2.01, "below_conduction_edge_in_hse06_ev": 3.14, "above_valence_edge_in_r2scan_ev": 1.61}, {"charges": "−1/−2", "above_valence_edge_in_hse06_ev": 3.55, "below_conduction_edge_in_hse06_ev": 1.59, "above_valence_edge_in_r2scan_ev": 3.11}, {"charges": "+2/0", "above_valence_edge_in_hse06_ev": 1.37, "below_conduction_edge_in_hse06_ev": 3.77, "above_valence_edge_in_r2scan_ev": 0.41, "notes_on_hse06": ["Here a carrier lies mainly on the film's atoms beyond the defect's first neighbours at charge +2, in a trap that the film has anyway or that the defect made."]}], "vertical_levels": [{"from_charge": "+1", "to_charge": "0", "above_valence_edge_in_hse06_ev": 2.78, "below_conduction_edge_in_hse06_ev": 2.36}, {"from_charge": "0", "to_charge": "+1", "above_valence_edge_in_hse06_ev": -0.04, "below_conduction_edge_in_hse06_ev": 5.19, "notes_on_hse06": ["Here it lies within the valence band."]}, {"from_charge": "0", "to_charge": "−1", "above_valence_edge_in_hse06_ev": 3.6, "below_conduction_edge_in_hse06_ev": 1.55}, {"from_charge": "−1", "to_charge": "0", "above_valence_edge_in_hse06_ev": 0.59, "below_conduction_edge_in_hse06_ev": 4.56}, {"from_charge": "−1", "to_charge": "−2", "above_valence_edge_in_hse06_ev": 4.98, "below_conduction_edge_in_hse06_ev": 0.16}, {"from_charge": "−2", "to_charge": "−1", "above_valence_edge_in_hse06_ev": 1.84, "below_conduction_edge_in_hse06_ev": 3.31}], "u_by_charge_in_hse06_ev": {"0": 0.69, "−1": 1.55}, "states_in_hse06": [{"charge": "+2", "unpaired_electrons": 2, "carriers": "some trapped elsewhere in the film", "lowest_of_the_charges_tried_at_fermi_levels": "below 1.37 eV", "formation_energy_in_r2scan_ev": 4.14, "correction_included_in_hse06_ev": 0.08, "bonds_of_the_added_Cr": "O at 1.74, O at 1.75, O at 1.89, O at 2.01, O at 2.08 Å", "new_bonds_between_anions": ["O1–O36 at 1.44 Å"], "atoms_with_most_spin": [{"atom": "Cr108", "spin": 1.98}], "trapped_pairs": [{"what": "two holes, in a new bond", "mainly_on": [{"atom": "O1", "from_the_added_atom_angstrom": 6.8, "bonds": "O at 1.44, Zr at 2.25, Zr at 2.48, Zr at 2.49, Zr at 2.60 Å"}, {"atom": "O36", "from_the_added_atom_angstrom": 8.2, "bonds": "O at 1.44, Zr at 2.08, Zr at 2.19 Å"}]}], "other_minima": [{"uncorrected_energy_over_this_in_hse06_ev": 0.63, "unpaired_electrons": 2}, {"uncorrected_energy_over_this_in_hse06_ev": 1.14, "unpaired_electrons": 0, "carriers": "on or beside the defect"}], "unpaired_electrons_tried_in_either_method": [0, 2], "starts": {"HSE06": 3, "r²SCAN": 15}, "largest_force_ev_per_angstrom": 0.025, "relaxed_positions_of_atoms_that_moved_over_0.15_angstrom": {"O1": [3.47, 9.52, 3.4], "O12": [6.4, 1.13, 4.71], "O14": [0.88, 9.64, 3.96], "O17": [1.89, 2.27, 8.49], "O29": [2.88, 9.03, 0.89], "O31": [8.8, 5.51, 1.0], "O32": [11.21, 3.66, 10.26], "O33": [6.15, 9.22, 2.77], "O36": [4.28, 10.5, 4.07], "O48": [7.43, 1.72, 6.98], "O49": [6.96, 4.22, 7.2], "O53": [8.67, -2.19, 1.92], "O61": [8.54, 5.07, 9.13], "O69": [5.27, 10.93, 6.84], "Zr81": [6.26, -0.05, 3.12], "Zr84": [1.4, 10.08, 1.93], "Zr96": [4.7, 8.29, 1.64], "Zr101": [2.38, 10.88, 4.82], "Cr108": [10.46, 4.73, 0.59]}}, {"charge": "+1", "unpaired_electrons": 1, "carriers": "on or beside the defect", "formation_energy_in_r2scan_ev": 4.04, "correction_included_in_hse06_ev": -0.04, "bonds_of_the_added_Cr": "O at 1.57, O at 1.75, O at 1.86, O at 1.91, O at 1.97 Å", "atoms_with_most_spin": [{"atom": "Cr108", "spin": 1.13}, {"atom": "O32", "spin": -0.16, "from_the_added_atom_angstrom": 1.6, "bonds": "Cr at 1.57, Zr at 2.70, Zr at 2.82 Å"}], "other_minima": [{"uncorrected_energy_over_this_in_hse06_ev": 1.34, "unpaired_electrons": 1, "carriers": "some trapped elsewhere in the film"}], "unpaired_electrons_tried_in_either_method": [1, 3], "starts": {"HSE06": 3, "r²SCAN": 13}, "largest_force_ev_per_angstrom": 0.017, "relaxed_positions_of_atoms_that_moved_over_0.15_angstrom": {"O4": [10.78, 6.51, 10.43], "O17": [1.83, 2.39, 8.65], "O31": [8.75, 5.54, 1.07], "O32": [10.8, 3.78, 10.42], "O43": [-0.69, 3.93, 2.11], "O61": [8.49, 5.13, 9.17], "Zr79": [0.99, 1.44, 10.26], "Cr108": [10.4, 4.81, 0.66]}}, {"charge": "0", "unpaired_electrons": 2, "carriers": "on or beside the defect", "lowest_of_the_charges_tried_at_fermi_levels": "above 1.37 eV and below 2.01 eV", "formation_energy_in_r2scan_ev": 4.95, "bonds_of_the_added_Cr": "O at 1.74, O at 1.74, O at 1.90, O at 1.99, O at 2.10 Å", "atoms_with_most_spin": [{"atom": "Cr108", "spin": 1.97}], "unpaired_electrons_tried_in_either_method": [0, 2], "starts": {"HSE06": 1, "r²SCAN": 11}, "largest_force_ev_per_angstrom": 0.009, "relaxed_positions_of_atoms_that_moved_over_0.15_angstrom": {"O17": [1.88, 2.29, 8.53], "O31": [8.79, 5.52, 1.04], "O32": [11.19, 3.68, 10.27], "O43": [-0.68, 3.82, 2.13], "O61": [8.53, 5.11, 9.17], "Cr108": [10.47, 4.73, 0.61]}}, {"charge": "−1", "unpaired_electrons": 3, "carriers": "on or beside the defect", "lowest_of_the_charges_tried_at_fermi_levels": "above 2.01 eV and below 3.55 eV", "formation_energy_in_r2scan_ev": 6.56, "correction_included_in_hse06_ev": 0.17, "bonds_of_the_added_Cr": "O at 1.86, O at 1.92, O at 2.03, O at 2.08, O at 2.09 Å", "atoms_with_most_spin": [{"atom": "Cr108", "spin": 2.82}], "unpaired_electrons_tried_in_either_method": [1, 3], "starts": {"HSE06": 1, "r²SCAN": 12}, "largest_force_ev_per_angstrom": 0.038, "relaxed_positions_of_atoms_that_moved_over_0.15_angstrom": {"O32": [11.42, 3.56, 10.18], "O61": [8.59, 5.06, 9.26], "Cr108": [10.39, 4.71, 0.5]}}, {"charge": "−2", "unpaired_electrons": 4, "carriers": "on or beside the defect", "lowest_of_the_charges_tried_at_fermi_levels": "above 3.55 eV", "formation_energy_in_r2scan_ev": 9.67, "correction_included_in_hse06_ev": 0.49, "bonds_of_the_added_Cr": "O at 1.95, O at 2.06, O at 2.16, O at 2.38, O at 2.44 Å", "atoms_with_most_spin": [{"atom": "Cr108", "spin": 3.72}], "unpaired_electrons_tried_in_either_method": [0, 2, 4], "starts": {"HSE06": 1, "r²SCAN": 12}, "largest_force_ev_per_angstrom": 0.009, "relaxed_positions_of_atoms_that_moved_over_0.15_angstrom": {"O4": [10.86, 6.85, 10.2], "O43": [-0.89, 3.65, 2.38], "Cr108": [10.14, 4.58, 0.24]}}]}